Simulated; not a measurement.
{"step": "CH2CC* → CHCC* + H*", "face": "Mo₅Si₃(110)", "about": "Part of a network of reactions for the thermal atomic layer deposition of Mo5Si3 on itself. The slab was cut from the crystal at rev-vdW-DF2's lattice (a = 9.661, c = 4.905 Å), and is 6.8 Å thick, with its lowest 39% of atoms held and Si outermost. In rev-vdW-DF2 it had the lowest surface energy of 18 endings of 3 low-index faces that aren't polar, each in its smallest cell, at chemical potentials midway between those of the film's equilibria with its two neighbouring solids. In rev-vdW-DF2's tests of this slab with Cl, CO and an adatom, a finer k-mesh than the energies' moved an energy of adsorption by up to 0.01 eV (0.7%), a wider cell (where the site was the same) by 0.010 eV (0.5%), and more held layers by 0.11 eV (5.8%), where the percentages are of those energies' mean size.", "method": "Plane-wave PAW DFT in our DFT code. rev-vdW-DF2 made the structures and vibrations, from starts that learned potentials proposed, and r²SCAN+rVV10, optB88-vdW and RPBE are single points on those structures. optB88-vdW is close kin to rev-vdW-DF2, so their agreement shows little, and RPBE has no dispersion, so it binds large fragments too weakly. A star marks what is adsorbed. Each fragment is alone in its cell on a clean face, where a film that grows is crowded and rough. Energies are electronic, with no zero-point energy unless they say so. The slab is Mo30Si24, with its lowest 21 atoms held, in a cell of 1.01 nm² by 25 Å, with a dipole correction. Its k-mesh is 2×2 shifted for structures and 3×3 for energies, which are extrapolated from a Gaussian smearing of 0.2 eV. Each energy had a search for lower electronic states. rev-vdW-DF2's also tested for a magnet, and the other methods have spin only where it found one. Wavenumbers are with the slab held still, so by the reduced mass the stretch of a bond to one of its atoms is too low, by up to about half where that atom is much the lighter. Reactants and products are each at their lowest found, and apart, from runs that aren't among those timed here. Atoms count as bonded within 1.22 times the sum of their covalent radii plus 0.1 Å, and hollows of different stacking aren't told apart.", "search": "The learned potential PET-MAD began 18 scans and 40 guesses with the bonds half made, and refined the lowest, which it also tried at 24 other places. Another learned potential climbed from 32 copies of the lowest tops. DFT tried 2 of the lowest paths, and a lower one may exist. Moves between sites and conformers are taken to be faster than the step. One calculator jumped between all these structures, which is the likely cause of any warning on its trajectory's energy.", "known_errors": ["Against 15 barriers of small molecules on Ru, Rh, Ir and NiAl, derived from measurements (three are those of functionals that match molecular beams, one of them RPBE), the mean absolute error was 0.41 eV (46% of the mean size) in rev-vdW-DF2, 0.50 (55%) in r²SCAN+rVV10, 0.35 (39%) in optB88-vdW and 0.16 (18%) in RPBE. On average rev-vdW-DF2 put the 7 from the gas 0.56 eV (77%) too low, the 5 splittings on the surface 0.29 eV (31%) too low and the 3 recombinations 0.28 eV (22%) too high. In rev-vdW-DF2, 29 differences between them of over 0.2 eV (0.87 on average) were 58% off, and 86% had the right sign. So rev-vdW-DF2 missed our pass mark (0.2 eV and 25%, with differences under 50% off and 85% right in sign). RPBE met it. Trends between faces are barely tested. No measured case had a halogen, a precursor or a large ligand, or was on Mo or a silicide.", "A random 162 steps were searched again on PET-MAD alone, about three times as hard and from another seed. In rev-vdW-DF2 its top was over 0.1 eV lower (about 14% of a typical barrier) in 24, and that much higher in 11. Only 10 of the lower ones were converged saddles that lead to the products, and those were at most 0.5 eV lower.", "As a test of the program alone, VASP made r²SCAN+rVV10 single points on the same structures for 1099 steps of smaller fragments without spin. Its barriers differed from our DFT code's by a mean 0.004 eV (0.6% of their mean size), and by at most 0.03."], "outcome": "The top is a saddle that was converged on DFT's forces, with a negative curvature along its mode. DFT relaxations from its two sides gave the structures before and after it. Those could stop at 0.05 eV/Å, so either may be a shelf and no true minimum.", "top_above_the_reactants_eV": {"rev-vdW-DF2": 1.09, "r²SCAN+rVV10": 1.14, "optB88-vdW": 1.1, "RPBE": 0.98, "range": "0.16 eV, 15% of their mean size (0.05 eV without RPBE)"}, "reaction_energy_eV": {"rev-vdW-DF2": 0.13, "r²SCAN+rVV10": 0.13, "optB88-vdW": 0.14, "RPBE": 0.08, "range": "0.06 eV, 50% of their mean size (0.01 eV without RPBE)", "signs": "agree"}, "rates": {"about": "By transition-state theory, at kT/h over the highest in free energy of the top and the two sides, with no tunnelling, diffusion or count of equivalent paths. Where two fragments meet, a constant is per site, and is to be multiplied by both coverages. The adsorbate's atoms vibrate harmonically on a rigid slab, with imaginary modes and those under 50 cm⁻¹ raised to that, which understates the entropy of what is loosely bound.", "°C": [200, 300, 400], "forward": {"rev-vdW-DF2_zero_point_change_to_the_top_eV": -0.19, "rev-vdW-DF2_prefactor_over_the_top_at_300_°C_per_s": "1.1e+13", "log10_rate_constant_per_s": {"rev-vdW-DF2": [3.4, 5.2, 6.4], "r²SCAN+rVV10": [2.9, 4.7, 6.0], "optB88-vdW": [3.3, 5.0, 6.3], "RPBE": [4.6, 6.2, 7.3], "range": [1.7, 1.5, 1.3], "range_without_RPBE": [0.5, 0.5, 0.4]}}, "backward": {"rev-vdW-DF2_zero_point_change_to_the_top_eV": -0.05, "rev-vdW-DF2_prefactor_over_the_top_at_300_°C_per_s": "9.3e+12", "log10_rate_constant_per_s": {"rev-vdW-DF2": [3.3, 5.0, 6.2], "r²SCAN+rVV10": [2.6, 4.5, 5.8], "optB88-vdW": [3.1, 4.9, 6.1], "RPBE": [4.0, 5.6, 6.7], "range": [1.4, 1.1, 0.9], "range_without_RPBE": [0.7, 0.5, 0.4]}}}, "in_rev-vdW-DF2": {"apart": {"CH2CC*": "C to 2 Mo and 1 Si; C to 2 Mo; C to 1 Mo", "CHCC*": "C to 2 Mo and 1 Si; C to 1 Mo; C to 1 Si", "H*": "H to 2 Mo"}, "along_the_path": {"before": {"eV_against_the_top_on_the_structures_mesh": -0.92, "parting_C3–H4_Å": 1.1, "bonded": "C to 2 Mo; C to 1 Mo; C to 1 Si"}, "top": {"eV_against_the_top_on_the_structures_mesh": 0.0, "parting_C3–H4_Å": 1.56, "bonded": "C to 2 Mo; C to 1 Mo; C to 1 Si; H to 1 Si"}, "after": {"eV_against_the_top_on_the_structures_mesh": -0.67, "parting_C3–H4_Å": 2.71, "bonded": "C to 2 Mo and 1 Si; C to 1 Mo; C to 1 Si; H to 1 Si"}}, "at_the_top": {"bonds_to_the_slab_Å": {"C1–Mo(s)": [2.06, 2.19], "C2–Mo(s)": [2.33], "C3–Si(s)": [1.92], "H4–Si(s)": [1.7]}, "own_bonds_Å": {"C1–C2": 1.3, "C2–C3": 1.38, "C3–H5": 1.1}, "bader_charge_e": -1.56, "bader_charges_e": {"C1": -0.47, "C2": -0.37, "C3": -0.58, "H4": -0.22, "H5": 0.08}, "work_function_eV": {"clean": 4.92, "with_it": 4.65}, "d_band_centre_of_the_bonded_atoms_when_clean_eV": -0.32, "largest_move_of_a_slab_atom_Å": 0.19, "wavenumbers_cm-1": "1207i 154 283 319 331 428 516 578 730 844 1016 1107 1242 1729 3021", "structure_Å": "C1 0.00 0.00 0.66; C2 0.59 1.03 1.19; C3 1.26 2.13 1.69; H4 2.73 1.66 1.53; H5 1.09 2.52 2.71; Mo(s) 1.19 0.70 -1.04; Mo(s) -0.68 -1.26 -0.83; Si(s) 1.60 3.12 0.08; Si(s) 3.55 1.35 0.07"}}, "run_times": ["a search for a fragment's poses with the learned potential PET-MAD (59 atoms): 387 s on 16 vCPUs (AMD EPYC).", "a search for a step's saddles with the learned potential PET-MAD (59 atoms): 517 s on 16 vCPUs (AMD EPYC).", "rev-vdW-DF2 search for a saddle and its ends in our DFT code, with the learned potential PET-MAD choosing the steps (59 atoms): 539 s on 16 vCPUs (AMD EPYC).", "rev-vdW-DF2 relaxation of a slab in our DFT code (54 atoms): 20 s on 16 vCPUs (AMD EPYC).", "rev-vdW-DF2 single point on a slab in our DFT code, with a search for lower electronic states, 3 runs (54 to 59 atoms): 17 to 146 s each on 16 vCPUs (AMD EPYC, Intel Xeon).", "r²SCAN+rVV10 single point on a slab in our DFT code, with a search for lower electronic states, 2 runs (54 to 59 atoms): 51 to 196 s each on 16 vCPUs (AMD EPYC, Intel Xeon).", "optB88-vdW single point on a slab in our DFT code, with a search for lower electronic states, 2 runs (54 to 59 atoms): 41 to 62 s each on 16 vCPUs (Intel Xeon).", "RPBE single point on a slab in our DFT code, with a search for lower electronic states, 2 runs (54 to 59 atoms): 41 to 72 s each on 16 vCPUs (Intel Xeon).", "searches for saddles and their ends with a learned potential, and not DFT (59 atoms): 15 s on one shared H100.", "rev-vdW-DF2 force constants of an adsorbate by finite differences in our DFT code (59 atoms): 378 s on 16 vCPUs (Intel Xeon)."]}